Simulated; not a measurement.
{"property": "XPS core-level shifts at a defect", "host": "germanium", "formula": "Ge", "space_group": "Fd-3m", "defect": "Bi on a site of Ge next to Si on a site of Ge", "symbol": "Bi_Ge–Si_Ge(+1)", "charge": 1, "series": ["Core-level shifts of Bi in germanium", "Core-level shifts of Si in germanium", "Core-level shifts of the host's atoms around a guest on a site of Ge next to Si on a site of Ge in germanium"], "method": "Every value is calculated by DFT, and not measured, in the plane-wave PAW program VASP 6.6.1. The cell has 216 sites, on the measured lattice (at 298 K, doi:10.1107/S0021889875010965), with one mean-value k-point, a cutoff of 410 eV, a finer grid for the density than usual and the PAW files Bi_d, Ge_GW and Si_GW. The Ge that gets a hole has Ge_d_GW instead, whose d shell is in the valence, both with the hole and without, but not in the relaxation or the table of atoms. The start is the lowest state of this charge in an earlier search of many sites, shapes and spins, in r²SCAN and HSE06. Its relaxation is in the meta-GGA r²SCAN, as a closed shell. That state's bonds, charges and core levels are used to choose at most three atoms, within 5.5 Å of the defect. On that structure, r²SCAN, the screened hybrid HSE06 and the GGA PBEsol give each one's binding energy as the difference of two total energies (ΔSCF), without and with a whole core hole. Its electron leaves the cell, the valence electrons relax, and the atoms and the other core electrons are held. The hole has no spin, and there is no spin–orbit coupling. Such an energy holds a constant of the PAW file, so only its shift is given, from a reference in the same supercell. Our own code aligns each cell with the perfect one by its far atoms' core levels, and takes out the potential of a charged defect's images, as Kumagai and Oba's point charges (Phys. Rev. B 89, 195205) in the crystal's calculated static permittivity. Bader charges are from critic2, with the smooth valence density summed in the whole density's basins, so they can differ from all-electron ones. The warm-ups start from neutral atoms' density, which in a charged cell draws a harmless warning from VASP's mixer (BRMIX).", "definitions": "A positive shift is to a higher binding energy. It's that between two peaks of one sample, with one Fermi level, in the limit of few defects. A defect that moves the Fermi level also moves all the peaks together, which isn't counted. A charged defect's own potential is counted, with no screening by free carriers or by a nearby defect of the other sign. The initial-state part is from the Kohn–Sham core level in the ground state, and the screening part is the rest, which is negative where the electrons screen the hole better than at the reference. The final state is the one that an SCF with a closed shell reached, and there are no satellites, widths or intensities. Few atoms lie beside a dilute defect, so a shift doesn't show that its peak could be seen. A small v is a vacancy.", "lab_check": "This method missed its lab check, whose mark was a mean miss of 25%. On 36 shifts of a host's atom with one or two known bonds changed, r²SCAN's mean miss was 0.63 eV, or 56% of the measured shifts' mean size (59% in HSE06 and 52% in PBEsol). Of the 34 that were measured at 0.3 eV or more, it gave 33 the right sign and 1 almost no shift, but it gave the smaller shift of Si–H in silicon the wrong sign. All are lines of O, C, Si, Ge or As, so no metal's line was checked, and none was measured at a lone defect in a bulk crystal. They are of the same bond at a surface, at an interface or in a film, where its strain, screening and charge differ. Our shift was too large in 13 of the 14 where our defect was charged (mostly O–H), and too small in 15 of the 22 where it was neutral. On 6 shifts between two forms of a guest, mostly in heavily doped or implanted samples, r²SCAN's mean miss was 2.55 eV (89%), with every sign right. Most of that miss is from two shifts in SiO₂ between forms of opposite charge, which it made about 2.5 times too large.", "known_error": "In our tests in r²SCAN, a cell about twice as large moved 35 shifts at 16 charged defects by a mean 0.02 eV (1.5% of their mean size) and at most 0.08, and 12 shifts at 6 neutral ones by a mean 0.04 eV (6%) and at most 0.15, at a deep defect in silicon. A cutoff of 600 eV with harder PAW files for the light elements moved 20 shifts by a mean 0.01 eV (0.7%). Like atoms' core levels in the perfect cells differ by up to 0.04 eV, and mostly by under 0.01, so a shift of under 0.1 eV means little. Searching 61 defects again, with three times the random moves, found a lower state at 7 of their 183 stable charges (4%).", "notes": ["With one k-point, atoms that should be alike beside a deep defect in silicon can differ in their places and shifts, and the most shifted of them is the one given. This host's narrow gap probably gives it the same error.", "Bi's PAW file holds its 5s and 5p shells frozen. It wasn't tested, but in our tests on gas molecules such files made W's and Pt's 4f shifts 31 and 4% larger than all-electron ΔSCF's in PySCF.", "In our tests on a few gas molecules, the frozen core of this PAW file for Si made Si 2p shifts about 10% larger than all-electron ΔSCF's in PySCF with bonds to F or Cl, and about 20% with bonds to O."], "lines": [{"line": "Bi 4f", "atom": "Bi1", "which": "the defect's own Bi", "neighbours_in_r²SCAN": "1 Si at 2.64 Å and 3 Ge at 2.69 Å", "Bader_charge_in_r²SCAN_e": -0.02, "against": "the line of Bi_Ge(+1) in the same crystal", "note": "With the hole the lowest empty level lies only 0.20 eV in PBEsol above the highest filled one, at this k-point. So some charge may have fallen towards that hole, or another final state may lie close by, and this shift is less sure.", "shift_eV": {"r²SCAN": 0.03, "HSE06": 0.03, "PBEsol": 0.02}, "agreement_between_methods": "The three methods agree that it's within 0.1 eV of zero. They span 0.01 eV.", "parts_in_r²SCAN_eV": {"initial_state": 0.02, "screening": 0.01}, "alignment_and_images_included_in_r²SCAN_eV": 0.0, "reference_sites_in_r²SCAN": [{"neighbours": "4 Ge at 2.68 to 2.69 Å", "Bader_charge_e": 0.04}]}, {"line": "Si 2p", "atom": "Si2", "which": "the defect's own Si", "neighbours_in_r²SCAN": "3 Ge at 2.39 Å and 1 Bi at 2.64 Å", "Bader_charge_in_r²SCAN_e": 0.28, "against": "the line of Si_Ge(0) in the same crystal", "shift_eV": {"r²SCAN": 0.34, "HSE06": 0.36, "PBEsol": 0.31}, "agreement_between_methods": "The three methods agree on the sign. They span 0.05 eV, or 15% of their mean size.", "parts_in_r²SCAN_eV": {"initial_state": 0.39, "screening": -0.05}, "alignment_and_images_included_in_r²SCAN_eV": 0.19, "reference_sites_in_r²SCAN": [{"neighbours": "4 Ge at 2.41 Å", "Bader_charge_e": 0.35}]}, {"line": "Ge 2p", "atom": "Ge6", "which": "the Ge whose bonds the defect changes most, or one of several such, which is on or near a site of its own, 2.7 Å from the nearest part of the defect", "neighbours_in_r²SCAN": "3 Ge at 2.44 Å and 1 Bi at 2.69 Å", "Bader_charge_in_r²SCAN_e": -0.01, "against": "the line of Ge in the perfect crystal", "shift_eV": {"r²SCAN": 0.36, "HSE06": 0.38, "PBEsol": 0.33}, "agreement_between_methods": "The three methods agree on the sign. They span 0.05 eV, or 14% of their mean size.", "parts_in_r²SCAN_eV": {"initial_state": 0.41, "screening": -0.05}, "alignment_and_images_included_in_r²SCAN_eV": 0.19, "reference_sites_in_r²SCAN": [{"neighbours": "4 Ge at 2.45 Å", "Bader_charge_e": 0.0}]}], "structure_in_r²SCAN": {"shape": "One Bi lies on a 4-fold site of Ge, with 1 Si at 2.64 Å and 3 Ge at 2.69 Å. One Si lies on a 4-fold site of Ge, with 3 Ge at 2.39 Å and 1 Bi at 2.64 Å. Those two atoms are 2.64 Å apart.", "largest_force_eV_per_Å": 0.03, "triplet_above_the_closed_shell_at_this_structure_and_k_point_eV": 0.67, "nearest_and_most_shifted_atoms": {"columns": "atom, x, y and z (Å from the defect's middle), Bader charge (e), and initial-state shift (eV; Bi 4f, Ge 2p and Si 2p) from its own site in the perfect crystal, or for one of the defect's own atoms from its reference. The initial-state shifts of Ge are rough here, with the d shell frozen, which has moved them by up to 0.6 eV, or more than their size", "rows": ["Bi1 0.764 0.763 -0.763 -0.02 +0.02", "Si2 -0.763 -0.763 0.763 +0.28 +0.39", "Ge3 -2.066 -2.066 -0.766 -0.08 +0.18", "Ge4 -2.066 0.766 2.066 -0.08 +0.18", "Ge5 0.765 -2.066 2.066 -0.08 +0.18", "Ge6 2.326 2.326 0.768 -0.01 +0.41", "Ge7 2.326 -0.768 -2.326 -0.01 +0.41", "Ge8 -0.768 2.326 -2.325 -0.01 +0.41", "Ge9 -3.482 -0.643 3.483 +0.00 +0.15", "Ge10 -3.483 -3.483 0.644 +0.00 +0.15", "Ge11 -0.643 -3.483 3.483 +0.00 +0.15", "Ge12 -3.472 2.180 0.634 +0.01 +0.23", "Ge13 -3.471 -0.634 -2.180 +0.01 +0.23", "Ge14 -0.634 -3.472 -2.180 +0.01 +0.23", "Ge15 2.180 -3.472 0.635 +0.01 +0.23", "Ge16 2.180 -0.634 3.472 +0.01 +0.23", "Ge17 -0.634 2.180 3.472 +0.01 +0.23"]}, "references": {"Bi_Ge(+1)": "One Bi lies on a 4-fold site of Ge, with 4 Ge at 2.68 to 2.69 Å.", "Si_Ge(0)": "One Si lies on a 4-fold site of Ge, with 4 Ge at 2.41 Å."}, "primitive_cell_Å": ["0.0000 2.8289 -2.8289", "-2.8285 -2.8288 0.0000", "0.0000 2.8289 2.8289"], "supercell_matrix": [[3, 6, 3], [3, 0, 3], [3, 0, -3]], "nearest_image_Å": 17}, "run_times": ["r²SCAN relaxation in VASP, with core levels and a triplet's single point, 3 runs (216 atoms): 640 to 1,741 s each on 16 vCPUs (AMD EPYC).", "r²SCAN relaxation of the perfect cell in VASP, with core levels (216 atoms): 403 s on 16 vCPUs (AMD EPYC).", "r²SCAN single point in VASP, and its Bader charges in critic2, 4 runs (216 atoms): 897 to 1,126 s each on 16 vCPUs (AMD EPYC).", "r²SCAN single points without a core hole and with each, in VASP, from a semilocal warm-up, 5 runs (216 atoms): 749 to 1,302 s each on 16 vCPUs (AMD EPYC, Intel Xeon).", "HSE06 single point without a core hole, in VASP, from a semilocal warm-up, 6 runs (216 atoms): 1,335 to 2,384 s each on 16 vCPUs (AMD EPYC, Intel Xeon).", "HSE06 single point with a core hole, in VASP, from a semilocal warm-up, 6 runs (216 atoms): 1,423 to 3,371 s each on 16 vCPUs (AMD EPYC, Intel Xeon).", "PBEsol single points without a core hole and with each, in VASP, from a semilocal warm-up, 5 runs (216 atoms): 281 to 581 s each on 16 vCPUs (AMD EPYC).", "PBEsol single point without a core hole, in VASP, from a semilocal warm-up (216 atoms): 180 s on 16 vCPUs (AMD EPYC)."]}